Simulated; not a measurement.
{"series": "Capture at the levels of Na_Al in wurtzite AlN", "what_changes": "the charge", "about": "These values are gathered from the members' own records, and the series may have further members that aren't given here. A pair of members is compared in the methods that have both. The methods disagree on it if two put it in opposite orders, each by more than any stated margin, and it's otherwise too close to tell if one is within that margin. Signs are counted likewise. A percentage is null where the mean size is within the margin. Agreement between methods doesn't show that they're right.", "quantities": [{"quantity": "the level above the valence band, in eV", "methods_and_checks": ["DFT, in supercells of 120 to 224 sites, with the screened hybrid HSE06, r²SCAN with 1/ε∞ of exact exchange (DD-r²SCAN), the middle-range hybrid HISS and plain r²SCAN. Each has its own band edges and its own curves, along the line between the two charges' minima. A small v is a vacancy. HSE06's levels passed their lab check, missing 55 measured ones, mostly in Si, Ge and GaN, by 0.13 eV on average (10% of the gap), while HISS's and r²SCAN's failed it. HSE06's differences within a host missed by 0.14 eV, nearly their own mean size, its only three in oxides were about 0.4 eV too shallow, and no gate oxide or silicon nitride was checked."], "members": [{"member": "(+2/+1)", "note": "Its own record has further notes. It's outside the gap in r²SCAN.", "HSE06": 0.08, "DD-r²SCAN": 0.65, "HISS": 0.59, "r²SCAN": -0.48}, {"member": "(+1/0)", "note": "Its own record has further notes.", "HSE06": 0.9, "DD-r²SCAN": 1.42, "HISS": 1.34}, {"member": "(0/-1)", "note": "Its own record has further notes.", "HSE06": 1.38, "DD-r²SCAN": 1.92, "HISS": 1.85, "r²SCAN": 0.95}, {"member": "(-1/-2)", "note": "Its own record has further notes.", "HSE06": 1.83, "DD-r²SCAN": 2.38, "HISS": 2.32, "r²SCAN": 1.38}]}, {"quantity": "the mean of the two charges' relaxation energies, in eV", "methods_and_checks": ["DFT, in supercells of 120 to 224 sites, with the screened hybrid HSE06, r²SCAN with 1/ε∞ of exact exchange (DD-r²SCAN), the middle-range hybrid HISS and plain r²SCAN. Each has its own band edges and its own curves, along the line between the two charges' minima. A small v is a vacancy. These missed their lab check: 20 in HSE06, mostly in GaN, were too large by 0.17 eV on average (53% of their mean), as an offset and not a factor, though changes within a host were good to 28%."], "members": [{"member": "(+2/+1)", "note": "Its own record has further notes. In HSE06, DD-r²SCAN and HISS Na_Al(+1) changes its electronic state on the way to the conduction band, probably as its remaining hole hops to the carrier's atom.", "HISS": 0.73, "r²SCAN": 0.34}, {"member": "(+1/0)", "note": "Its own record has further notes.", "HSE06": 0.58, "DD-r²SCAN": 0.74, "HISS": 0.86, "r²SCAN": 0.43}, {"member": "(0/-1)", "note": "Its own record has further notes.", "HSE06": 0.64, "DD-r²SCAN": 0.8, "HISS": 0.89, "r²SCAN": 0.41}, {"member": "(-1/-2)", "note": "Its own record has further notes.", "HSE06": 0.72, "DD-r²SCAN": 0.83, "HISS": 0.9}]}, {"quantity": "the classical barrier to capturing a hole, in eV, where the level is in the gap and the curves give one under 2.5", "methods_and_checks": ["DFT, in supercells of 120 to 224 sites, with the screened hybrid HSE06, r²SCAN with 1/ε∞ of exact exchange (DD-r²SCAN), the middle-range hybrid HISS and plain r²SCAN. Each has its own band edges and its own curves, along the line between the two charges' minima. A small v is a vacancy. These missed their lab check: half of 16 in HSE06 were 0.12 to 2.3 eV where the measured activation energy is under 0.09, so a high one doesn't show that the real capture is slow."], "members": [{"member": "(+2/+1)", "note": "Its own record has further notes.", "HSE06": 0.08, "DD-r²SCAN": 0.0, "HISS": 0.01}, {"member": "(+1/0)", "note": "Its own record has further notes. DD-r²SCAN's, HISS's and r²SCAN's rest on an extended curve.", "HSE06": 0.06, "r²SCAN": 0.0}, {"member": "(0/-1)", "note": "Its own record has further notes. HSE06's is 0.2 to 0.5, by where the extension begins. DD-r²SCAN's, HISS's and r²SCAN's rest on an extended curve. In HSE06 the range of the hole's barrier includes an extension from a point at which two orbitals seem to mix, which tends to be too high."}, {"member": "(-1/-2)", "note": "Its own record has further notes. HSE06's is 0.5 to 1.1, by where the extension begins. DD-r²SCAN's, HISS's and r²SCAN's rest on an extended curve. In HSE06 the range of the hole's barrier includes an extension from a point at which two orbitals seem to mix, which tends to be too high."}]}]}